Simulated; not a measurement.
{"formula": "Fr8Sb2Te", "space_group": "Immm", "property": "relaxed structure and formation energy", "method": {"name": "r²SCAN+rVV10", "program": "our DFT code", "known_error": "On compounds with a large volume per atom in our tests, it missed measured formation enthalpies by 0.06 eV per atom and volumes by 1.7% on average."}, "notes": ["The values with spin–orbit coupling rest on a further run, with no atom moved. All the others leave it out. In our tests on six compounds, our DFT code and VASP differed by 0.01 eV per atom on average in the coupling's effect on the formation energy.", "The hull is built from a list of measured and predicted phases of these elements, in the same method. Most of those were relaxed by a learned potential and then loosely by DFT, which in a few left the potential's cell as it was.", "A label such as Fr1 counts that element's sites, in the structure's order.", "Our list of phases has no other structure of this formula, so none was compared.", "Nearly all the compounds of Fr from which the hull is built are copies of like elements' compounds, so a missing competing phase is likelier than usual.", "Francium has no stable isotope, so this crystal is radioactive.", "Without spin–orbit coupling, a narrow gap in r²SCAN+rVV10 of a compound of Sb, Te, Hg or Tl can be too wide as well as too narrow."], "caution": "Some of these results are doubtful; see the notes after them.", "values": {"formation_energy_eV_per_atom": -0.68, "energy_above_hull_meV_per_atom": 0, "band_gap_eV": 0.34, "gap_is_direct": false, "least_direct_gap_eV": 0.56, "density_g_per_cm3": 6.17, "volume_Å3_per_atom": 52.75, "magnetic_order": "none", "formation_energy_with_spin_orbit_eV_per_atom": -0.69, "band_gap_with_spin_orbit_eV": 0.34, "least_direct_gap_with_spin_orbit_eV": 0.48, "dimensions_of_bonding": 3, "is_polar": false, "nearest_neighbours_Å": {"Fr–Te": 3.86, "Fr–Sb": 3.92, "Fr–Fr": 3.99}, "neighbours": {"Fr1": "2 Sb at 4.10 Å, 2 Te at 4.13 Å and 7 Fr (1 at 4.20, 2 at 4.24 and 4 at 4.34 Å)", "Fr2": "8 Fr (2 at 3.99, 4 at 4.11 and 2 at 4.24 Å), 4 Sb (2 at 4.23 and 2 at 4.70 Å) and 2 Te at 4.64 Å", "Fr3": "1 Te at 3.86 Å, 3 Sb (2 at 3.92 and 1 at 4.07 Å) and 6 Fr at 3.99 to 4.35 Å", "Sb": "12 Fr at 3.92 to 4.70 Å [distorted anticuboctahedron]", "Te": "12 Fr (4 at 3.86, 4 at 4.13 and 4 at 4.64 Å)"}, "lowest_mixture_of_other_formulas": [{"formula": "Fr3Sb", "space_group": "Fm-3m", "share_of_atoms": 0.727, "formation_energy_eV_per_atom": -0.488, "structure_is_by_analogy": true}, {"formula": "Fr2Te", "space_group": "Pnma", "share_of_atoms": 0.273, "formation_energy_eV_per_atom": -1.177, "structure_is_by_analogy": true}], "energy_above_that_mixture_meV_per_atom": -4}, "structure": {"cell": {"a": 6.417, "b": 9.394, "c": 19.251}, "sites": [["Fr", "4g", 0, 0.2763, 0], ["Fr", "4i", 0, 0, 0.1745], ["Fr", "8l", 0, 0.2314, 0.3483], ["Sb", "4j", 0.5, 0, 0.3174], ["Te", "2b", 0, 0.5, 0.5]], "relaxed_in": "r²SCAN+rVV10", "before_relaxation": {"source": "a guess, made by putting other elements into another crystal's structure, with its cell estimated from like compounds, by learned potentials and a fit to DFT's volumes", "space_group": "Immm", "cell": {"a": 6.547, "b": 9.371, "c": 19.998}, "sites": [["Fr", "4g", 0, 0.2771, 0], ["Fr", "4i", 0, 0, 0.1823], ["Fr", "8l", 0, 0.235, 0.3469], ["Sb", "4j", 0.5, 0, 0.3191], ["Te", "2b", 0, 0.5, 0.5]]}}, "notes_on_the_results": {"notes": ["DFT reaches this structure both by itself and after a learned potential has taken the relaxation's first steps. No distortion of lower symmetry was looked for, except any that an order of spins or orbitals brings, so the crystal may be unstable against one.", "With a gap as narrow as this crystal's, r²SCAN+rVV10 can put the wrong valley lowest, as it does in Ge.", "The formation energy is relative to bcc Fr (a calculated form, as the solid has never been made), rhombohedral Sb and trigonal Te.", "The relaxed crystal is itself among the listed phases, one built by analogy with a form of Cs₈Sb₂Te.", "No moments survive from a start with parallel spins.", "The band gap is indirect, from a point near k = (0.39, 0, 1) to Γ. The least direct gap lies at Γ. Here k is in the reciprocal axes of the conventional cell.", "Spin–orbit coupling changes the gap by at most a third, and on average narrows the direct gaps by under a third of the least one, so the bands are taken not to be inverted by it."]}, "run_times": {"relaxation_and_ground_state": ["The learned potential PET-MAD, first guess at the structure, which DFT may not use (11 atoms): 13 s on 4 vCPUs (AMD EPYC).", "Our DFT code, r²SCAN+rVV10 single point, 5 runs (11 atoms): from 14 s (24 k-points, light settings) to 62 s (16 k-points, spin-polarised) on 4 vCPUs (AMD EPYC), summing to 3.3 min.", "Our DFT code, r²SCAN+rVV10 relaxation, 2 runs (11 atoms): 26 s (64 k-points, 2 steps) and 1.8 min (45 k-points, 9 steps) on 16 vCPUs (AMD EPYC).", "Our DFT code, r²SCAN+rVV10 relaxation (11 atoms, 16 k-points, 5 steps): 1.8 min on 4 vCPUs (AMD EPYC).", "Our DFT code, r²SCAN+rVV10 single point with band energies, 2 runs (11 atoms, 48 k-points): 15 s (bands at 17 k-points) and 19 s (bands at 42 k-points) on 16 vCPUs (AMD EPYC).", "Our DFT code, r²SCAN+rVV10 single point with band energies (11 atoms, 48 k-points, bands at 10 k-points): 34 s on 4 vCPUs (AMD EPYC).", "Our DFT code, r²SCAN+rVV10+SOC single point with band energies, 2 runs (11 atoms, 24 k-points): 79 s (bands at 12 k-points) and 9.2 min (with a search for the band edges over many further k-points) on 16 vCPUs (AMD EPYC).", "Together these used 3.9 vCPU-hours."]}}